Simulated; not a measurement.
{"formula": "La3RhC4", "space_group": "C2/m", "property": "relaxed structure and formation energy", "method": {"name": "r²SCAN", "program": "dft", "known_error": "On alloys and other crystals with few anions or none in our tests, it missed measured formation enthalpies by 0.05 eV per atom and volumes by 1.5% on average. Its competing phases and elements may have used any of our builds. Put on one zero, their energies agreed within 0.13 meV per atom in nine of ten, but about one magnetic run in fifty ended in another state."}, "notes": ["A learned potential took the relaxation's first steps, and DFT finished it. No distortion of lower symmetry was looked for, except any that an order of spins or orbitals brings, so the crystal may be unstable against one.", "The hull is built from a list of measured and predicted phases of these elements, in the same method. Most of those were relaxed by a learned potential and then loosely by DFT, which in a few left the potential's cell as it was.", "In our tests the cohesive energies of 22 transition metals missed by 0.4 eV per atom on average, and a compound carries its elements' errors in proportion.", "The states at the Fermi level are averaged over about 0.1 eV.", "A label such as La1 counts that element's sites, in the structure's order.", "The formation energy is relative to double hcp La, fcc Rh and graphite.", "Our list of phases has no other structure of this formula, so none was compared."], "values": {"formation_energy_eV_per_atom": -0.412, "energy_above_hull_meV_per_atom": 34, "cohesive_energy_eV_per_atom": 6.37, "band_gap_eV": 0.0, "states_at_fermi_level_per_eV_per_atom": 0.22, "unenhanced_sommerfeld_coefficient_mJ_per_K2_per_mol_of_atoms": 0.53, "density_g_per_cm3": 6.6, "volume_Å3_per_atom": 17.85, "magnetic_order": "none", "dimensions_of_bonding": 3, "is_polar": false, "nearest_neighbours_Å": {"C–C": 1.32, "Rh–C": 1.98, "La–C": 2.58}, "neighbours": {"La1": "4 C at 2.85 Å, 4 Rh at 2.92 Å and 6 La (2 at 3.41, 2 at 3.86 and 2 at 4.03 Å) [4 more C at 3.52 Å]", "La2": "7 C at 2.58 to 2.96 Å, 8 La at 3.41 to 4.03 Å and 2 Rh at 3.58 Å [2 more C at 3.68 Å]", "Rh": "2 C at 1.98 Å (180° apart) and 8 La (4 at 2.92 and 4 at 3.58 Å)", "C1": "1 C at 1.32 Å and 5 La (1 at 2.58, 2 at 2.88 and 2 at 2.96 Å)", "C2": "1 C at 1.32 Å, 1 Rh at 1.98 Å (C–C–Rh 178°) and 4 La (2 at 2.76 and 2 at 2.85 Å)"}, "shortest_distances_of_other_pairs_Å": {"Rh–Rh": 3.86}, "lowest_mixture_of_other_formulas": [{"formula": "LaC2", "space_group": "C2/c", "share_of_atoms": 0.75, "formation_energy_eV_per_atom": -0.324, "structure_is_from": "Alexandria"}, {"formula": "LaRh", "space_group": "P6_3/mmc", "share_of_atoms": 0.25, "formation_energy_eV_per_atom": -0.812, "structure_is_from": "Alexandria"}], "energy_above_that_mixture_meV_per_atom": 34}, "structure": {"cell": {"a": 17.053, "b": 3.858, "c": 4.386, "beta": 98.29}, "sites": [["La", "2a", 0, 0, 0], ["La", "4i", 0.1761, 0, 0.7178], ["Rh", "2d", 0, 0.5, 0.5], ["C", "4i", 0.3291, 0, 0.7728], ["C", "4i", 0.3982, 0, 0.6698]], "relaxed_in": "r²SCAN", "before_relaxation": {"source": "a calculated one from the Open Quantum Materials Database", "space_group": "C2/m", "cell": {"a": 17.189, "b": 3.854, "c": 4.336, "beta": 97.52}, "sites": [["La", "2a", 0, 0, 0], ["La", "4i", 0.1764, 0, 0.7204], ["Rh", "2d", 0, 0.5, 0.5], ["C", "4i", 0.3262, 0, 0.7683], ["C", "4i", 0.3969, 0, 0.6738]]}}, "notes_on_the_results": {"notes": ["Through its 4 C, La1 shares edges with 4 La, and corners with 4 La (La–C–La 169°). Through its 7 C, La2 shares faces with 2 La, edges with 7 La, and corners with 6 La. That count leaves out Rh.", "The LaC₂ in the mixture lies 2 meV per atom below a measured form, which is in space group I4/mmm (COD 4124622).", "No lower state came from starting with parallel spins.", "It has no gap, as the valence and conduction bands overlap, by at least 0.57 eV."]}, "run_times": {"relaxation_and_ground_state": ["The learned potential PET-MAD, first guess at the structure, which DFT may not use (8 atoms): 11 s on 4 vCPUs (AMD EPYC).", "r²SCAN single point, 4 runs (8 atoms): from 10 s (64 k-points, spin-polarised) to 18 s (243 k-points, spin-polarised, light settings) on 4 vCPUs (AMD EPYC), summing to 56 s.", "r²SCAN single point (8 atoms, 675 k-points): 9 s on 16 vCPUs (AMD EPYC).", "r²SCAN relaxation (8 atoms, 280 k-points, 7 steps): 15 s on 16 vCPUs (AMD EPYC).", "r²SCAN single point with band energies, 2 runs (8 atoms, 320 k-points): 12 s (bands at 453 k-points) and 19 s (bands at 1,504 k-points) on 16 vCPUs (AMD EPYC).", "r²SCAN single point with band energies, 2 runs (8 atoms, 320 k-points, bands at 37 k-points): 18 to 20 s each on 4 vCPUs (AMD EPYC).", "Together these used 22 vCPU-minutes."]}}